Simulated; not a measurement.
{"formula": "BaYAuS3", "space_group": "Cmcm", "property": "point defect", "of": {"defect": "Y vacancy"}, "method": {"name": "r²SCAN supercell at one k-point, searched from several starting structures in PBEsol, corrected for its size, and set against HSE06's band edges", "program": "VASP 6.6.1, with our DFT code for the band edges and the permittivity, and pydefect 0.10.1 for the correction"}, "notes": ["The remaining notes are on the crystal's structure and ground state.", "The gap in r²SCAN is typically 20 to 30% too narrow, by our tests."], "caution": "Some of these results are doubtful; see the notes after them.", "values": {"host_band_gap_eV": 2.48, "stable_charges": [1, -1, -2, -3], "further_charges_may_be_stable": true, "transition_levels": [{"charges": "+1/-1", "above_valence_band_eV": 0.17, "below_conduction_band_eV": 2.31}, {"charges": "-1/-2", "above_valence_band_eV": 0.47, "below_conduction_band_eV": 2.01}, {"charges": "-2/-3", "above_valence_band_eV": 0.74, "below_conduction_band_eV": 1.74}], "formation_energy_with_fermi_level_at_valence_band_top_eV": {"+1": 1.02, "-1": 1.37, "-2": 1.84, "-3": 2.59}, "formation_energy_with_fermi_level_in_mid_gap_eV": -1.14, "growth_for_these_energies": {"favours_the_defect": "most", "chemical_potentials_from_elements_at_0_K_eV": {"Y": -6.12}, "in_equilibrium_with": ["the phases into which the crystal would decompose, in its place", "solid BaAu₂S₂", "solid BaY₂S₄ from the Materials Project", "solid AuS from our own calculations", "solid BaS₃ from the Materials Project"]}, "opposite_growth": {"chemical_potentials_from_elements_at_0_K_eV": {"Y": -5.32}, "in_equilibrium_with": ["the phases into which the crystal would decompose, in its place", "elemental Au", "solid BaAu₂S₂", "solid BaY₂S₄ from the Materials Project", "solid BaS from the Materials Project"], "adds_to_formation_energy_eV": 0.8}, "unpaired_electrons": {"+1": 2, "-1": 0, "-2": 1, "-3": 0}}, "structure": {"cell": {"a": 4.102, "b": 13.726, "c": 10.343}, "sites": [["Ba", "4c", 0, 0.2541, 0.25], ["Y", "4a", 0, 0, 0], ["Au", "4c", 0, 0.5402, 0.25], ["S", "4c", 0, 0.9249, 0.25], ["S", "8f", 0, 0.3651, 0.5483]], "relaxed_in": "r²SCAN", "starting_structure": "a calculated one from the Open Quantum Materials Database"}, "ground_state": {"method": "r²SCAN", "program": "our DFT code", "energy_above_hull_meV_per_atom": 72, "magnetic_order": "none"}, "notes_on_the_results": {"notes": ["By its imaginary polar vibration the perfect crystal would distort at 0 K, and these numbers are for the undistorted form.", "Charges from +1 to −3 were calculated, in a supercell of 60 atoms whose images lie 10.3 Å apart. There, at one mean-value k-point, away from Γ, VASP relaxed 33 defect structures with PBEsol, and then, with r²SCAN, the best at each charge that the defect held. A relaxation stops, often at its first step in the second functional, once it is predicted to gain under 4 meV more in the first or 8 meV in the second, and that gain is counted. One that runs out of steps may have up to 50 meV left. The size correction (after Kumagai and Oba) uses a static permittivity taken as 14 to 28 by axis. In our DFT code's perturbation theory with r²SCAN a polar vibration is imaginary, at 24i cm⁻¹, so the crystal has no static permittivity of its own, and that vibration is taken as real and very soft.", "Aligned by the mean electrostatic potential, HSE06's valence-band top lies 0.40 eV below r²SCAN's, and its conduction-band bottom 0.13 eV above r²SCAN's, whose gap is 1.95 eV with the supercell's settings. These values leave out spin–orbit coupling, which narrows the ground state's gap by 0.02 eV. Unless it is said below, a deep level stays put while those edges move, so its depth changes by that edge's shift.", "The level (+1/−1) is where those two charges cross, but the charge 0 may be stable between them, since its hole might trap itself in so polar a crystal, and no distortion that would trap it was calculated. The charge of +1 may not be stable at all, since the state at a charge of 0 may lie lower.", "At a charge of −3, one Au atom nearby moves 1.4 Å towards the site, and then has 2 S at 2.34 Å and 1 Au at 2.81 Å, while 3 other Au atoms move 1.2 to 1.3 Å towards the site. At a charge of −2, with one unpaired electron and 46% of the atoms' spin on four Au, one Au atom nearby moves 1.3 Å towards the site, and then has 2 S at 2.33 Å and 1 Au at 2.82 Å, while 3 other Au atoms move 1.2 to 1.3 Å towards the site. At a charge of −1, one Au atom nearby moves 1.4 Å towards the site, and then has 2 S at 2.31 to 2.35 Å, while 3 other Au atoms move 1.0 to 1.4 Å towards the site. At a charge of +1, with two unpaired electrons and 68% of the atoms' spin on two Au and three S, one Au atom nearby moves 1.0 Å towards the site, and then has 4 S at 2.34 to 2.51 Å, while 3 other Au atoms move 0.6 to 0.9 Å towards the site.", "These energies put the crystal 72 meV per atom above its competing phases of other formulas, so it is taken as level with them, which narrows the chemical potentials' range or fixes them.", "The following capture's numbers are only for information, and aren't settled, since its level may in truth be shallow. At a charge of −2 the defect can capture an electron from the conduction-band bottom, which frees 1.74 eV. The atoms then move, by 5.0 amu^½ Å in mass-weighted distance, and give 0.28 eV to phonons, so the emission peaks at 1.47 eV. Of that relaxation, 0.18 eV is the correction for the cell's size, mostly for the ions' polarisation beyond it. The motion and its forces are only those within the cell. By the forces that set off that motion, the phonons' mean energy is 25 meV, and so the Huang–Rhys factor is 11. That makes the band 0.20 eV wide at half its height in the cold, and 0.29 eV at 300 K. The two states' parabolas cross 1.9 eV up, which is the classical barrier to capture without light. Any error in HSE06's gap passes into these energies.", "At a charge of −1 or above, the vacancy's holes can bond the anions around it in many ways. So further starting structures brought those anions together, or moved one towards the empty site. The most promising new structures, if any, were also relaxed in r²SCAN, and count where it finds them clearly lower. A still lower one isn't ruled out. Not every starting structure settled in the search for a distortion that traps a hole at a charge of −3, so a lower state at a charge of −2 may have been missed.", "These further numbers aren't settled. By r²SCAN's own states, at +1, 0, −1, −2 and −3, (0/−1) lies 0.09 eV inside the valence band.", "With the Fermi level less than 1.62 eV below the conduction-band bottom its energy is below zero, so it would form until it had pushed the Fermi level back. No growth is in equilibrium with so unstable a crystal. Its own atoms' chemical potentials are on average 0.07 eV higher than those that are used, and one element's may be many times that, which would shift the formation energies, but not the levels.", "The level (+1/−1) lies inside r²SCAN's own valence band, and would leave the gap if it moved with that edge to HSE06's. The depth of the level (−2/−3) is nearly all the valence-band top's move to HSE06's and the size correction, so it may in truth be shallow. Each charge's spin was chosen at a k-point that splits degenerate levels, and in PBEsol unless another came close there, so a higher one may be the true one. Only the nearest neighbours are listed, so longer bonds may be left out. HSE06 often makes so wide a gap too narrow, by a few tenths of an eV or, in the widest, by over 2 eV, so levels may lie further from one edge or both than is given, and one just inside the true gap may be missed. The edges' error also passes into the formation energies of charged states, and of those with a shallow or localised carrier."], "on_the_method": {"known_error": "This sort of defect wasn't checked systematically, but donors' levels deeper than 0.1 eV were 0.4 eV from measured ones on average, and anion vacancies' 0.6 eV; formation energies were 0.5 eV off for Schottky and Frenkel pairs, nearly all in halides, and a like calculation of neutral oxygen vacancies was 0.8 eV off."}}, "run_times": {"this_property": ["Our DFT code, r²SCAN single point (12 atoms, 48 k-points): 8 s on 4 vCPUs (AMD EPYC).", "Our DFT code, HSE06 single point with band energies (12 atoms, 48 k-points, bands at 1 k-point): 95 s on 16 vCPUs (AMD EPYC).", "Our DFT code, r²SCAN single point with band energies (12 atoms, 96 k-points, bands at 4 k-points): 12 s on 4 vCPUs (AMD EPYC).", "Our DFT code, r²SCAN DFPT Γ-point phonons, permittivity and Born charges with their ground state (12 atoms, 81 k-points, further k-points of its own for the field's response): 53 s on 16 vCPUs (AMD EPYC).", "Our DFT code, r²SCAN DFPT Γ-point phonons with their ground state (12 atoms, 288 k-points): 2.0 min on 16 vCPUs (AMD EPYC).", "pydefect, finite-size charge corrections, 43 runs: 2 to 6 s each on 4 vCPUs, summing to 1.9 min.", "Its runs, timed or not, include those on the perfect crystal, and any on an element, but not those behind its hull of competing phases."]}}